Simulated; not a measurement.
{"formula": "SrGa2As2O7", "space_group": "R32", "property": "effective masses", "method": {"name": "r²SCAN without spin–orbit coupling or phonons, as the bare bands' conductivity masses, averaged over each edge's carriers at 300 K", "program": "The DFT code and BoltzTraP2 26.3.1", "known_error": "We have no test on bands as narrow as its holes', whose masses depend strongly on the functional, and whose real carriers often hop as small polarons, while in our tests the electrons' masses of 12 semiconductors were 8% off HSE06's."}, "notes": ["A carrier's mass is the harmonic mean over directions.", "The distance to the next band is the least at one k-point, among the states within 0.1 eV of the edge.", "Values are capped at 50 mₑ. A heavier mass is only rough, and the interpolation's noise can make it far too light.", "Coordinates of k are in the reciprocal axes of the conventional cell.", "The remaining notes are on the crystal's structure and ground state.", "The gap in r²SCAN is typically 20 to 30% too narrow, by our tests."], "structure": {"cell": {"a": 5.26, "c": 24.33}, "sites": [["Sr", "3a", 0, 0, 0], ["Ga", "6c", 0, 0, 0.4275], ["As", "6c", 0, 0, 0.231], ["O", "3b", 0, 0, 0.5], ["O", "18f", 0.0209, 0.4006, 0.9353]], "relaxed_in": "r²SCAN", "starting_structure": "a calculated one from the Open Quantum Materials Database"}, "values": {"electron_mass_mₑ": 1.7, "electron_masses_by_direction_mₑ": {"in the ab plane": 1.1, "along c": "over 50"}, "electron_density_of_states_mass_mₑ": 5.2, "effective_density_of_conduction_states_at_300_K_per_cm3": 2.9e+20, "conduction_bottom_at": "near k = (0.34, 0.34, 0)", "distance_to_the_next_conduction_band_eV": 0.77, "hole_mass_mₑ": 4.5, "hole_masses_by_direction_mₑ": {"in the ab plane": 6.4, "along c": 2.9}, "hole_density_of_states_mass_mₑ": 11, "effective_density_of_valence_states_at_300_K_per_cm3": 8.9e+20, "valence_top_at": "Γ", "distance_to_the_next_valence_band_eV": 0.02}, "ground_state": {"method": "r²SCAN", "program": "dft", "energy_above_hull_meV_per_atom": 10, "magnetic_order": "none"}, "notes_on_the_results": {"notes": ["Electrons, whose edge lies at a point near k = (0.34, 0.34, 0): 1.15 mₑ in the ab plane and 52 along c, with a harmonic mean of 1.71. Their density-of-states mass, with all bands and valleys, is 5.16 mₑ. At the edge's own wavevector, the next band lies 1.12 eV higher. Among the states within 0.1 eV of the edge, that vertical distance falls to about 0.77 eV."]}, "run_times": {"this_property": ["r²SCAN single point with band energies, 2 runs (12 atoms, 49 k-points): 7 s (bands at 1 k-point) and 10 s (bands at 35 k-points) on 4 vCPUs (AMD EPYC).", "r²SCAN single point with band energies, 4 runs (12 atoms, 49 k-points): from 14 s (bands at 218 k-points) to 19 s (bands at 320 k-points) on 16 vCPUs (AMD EPYC), summing to 70 s.", "BoltzTraP2, band interpolation and Boltzmann transport (12 atoms, 3 bands, 462 irreducible k-points): 3 s on 4 vCPUs (AMD EPYC).", "Together these used 20 vCPU-minutes."]}}